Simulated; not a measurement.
{"formula": "WMo3", "space_group": "Fm-3m", "property": "plasma frequency and Fermi velocity", "method": {"name": "r²SCAN", "program": "The DFT code and BoltzTraP2 26.3.1", "known_error": "In our tests on 28 metals, its plasma frequencies missed the measured ones by 13% in the median and were mostly too high, most of all in the magnets Fe and FeSn, at 1.7 and 2.6 times the measured."}, "notes": ["BoltzTraP2 interpolated the bands from 4960 irreducible k-points. The sums over the Fermi surface are at 300 K, without spin–orbit coupling. The plasma frequency is Drude's, unscreened. All electrons are taken to have one mean free path λ, which isn't calculated. Correlations that make electrons heavier are left out."], "structure": {"cell": {"a": 6.311}, "sites": [["W", "4a", 0, 0, 0], ["Mo", "4b", 0.5, 0.5, 0.5], ["Mo", "8c", 0.25, 0.25, 0.25]], "relaxed_in": "r²SCAN", "starting_structure": "a calculated one from the Open Quantum Materials Database"}, "values": {"plasma_frequency_eV": 7.37, "rms_fermi_velocity_1e5_m_per_s": 8.06, "resistivity_times_mean_free_path_1e-16_ohm_m2": 7.77}, "ground_state": {"method": "r²SCAN", "program": "dft", "energy_above_hull_meV_per_atom": 1, "magnetic_order": "none"}, "notes_on_the_results": {"notes": ["On their own k-mesh, these sums have 0.50 states per eV and atom at the Fermi level."]}, "run_times": {"this_property": ["r²SCAN single point with band energies, 9 runs (4 atoms, 9×9×9 k-mesh): from 5 s (bands at 56 k-points) to 12 s (bands at 680 k-points) on 4 vCPUs (AMD EPYC), summing to 76 s.", "r²SCAN single point with band energies, 4 runs (4 atoms, 9×9×9 k-mesh): from 8 s (bands at 1,654 k-points) to 9 s (bands at 1,771 k-points) on 16 vCPUs (AMD EPYC), summing to 33 s.", "BoltzTraP2, band interpolation and Boltzmann transport, 5 runs (4 atoms): from 9 s (6 bands, 120 irreducible k-points) to 57 s (6 bands, 1,771 irreducible k-points) on 4 vCPUs (AMD EPYC), summing to 1.9 min.", "BoltzTraP2, band interpolation and Boltzmann transport (4 atoms, 6 bands, 4,960 irreducible k-points): 5.0 min on 32 vCPUs (AMD EPYC).", "Together these used 3.0 vCPU-hours."]}}